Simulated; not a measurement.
{"material": "amorphous Ge₃₂Si₁₈Te₅₀", "family": "selector and phase-change alloys", "design": {"base": "Te", "second": "Si", "second_percent": 18, "third": "Ge", "third_percent": 32, "fourth": null, "fourth_percent": 0}, "nominal_atomic_percent": {"Ge": 32.0, "Si": 18.0, "Te": 50.0}, "method": "One cell of this glass, which learned potentials quenched from the melt and DFT then relaxed. One cell's values scatter about the glass's. The melts were cooled under a load, which was chosen to bring six trial glasses near their measured densities. So fast a quench leaves more disorder than a real glass has, and the composition may really crystallise or unmix. VASP then calculated the cells in r²SCAN+rVV10 at one k-point, without spin. A cell counts as relaxed if no force is over 0.15 eV/Å. A learned potential proposes how the ions follow a strain or a field, and directions in which it slides are pinned. That can leave one cell's modulus a fifth too high. The moduli are Voigt's averages, an upper bound. Neighbours are counted within 0.4 Å of the sum of their covalent radii but not across four-membered rings, and their means are over the atoms. The mean bond length averages each kind of bond's median. The formation energy is from the elements' crystals and molecules, whose runs had their own cutoff and k-meshes, with no correction. The electrons' responses are plain r²SCAN's. The spectrum is of independent electrons on a finer mesh, with the empty bands raised by HSE06's shift. Tauc's line is fitted where α is 100,000 to 400,000 per cm. The index is at 1550 nm, from that spectrum alone. The index leaves out the defects' absorption, below the Tauc gap or under 0.25 eV in r²SCAN. A nearly gapless cell's index can be a fifth from the others'.", "check_against_measurements": {"summary": "Against measurements on chalcogenide films and glasses, this method's mean error, and its root-mean-square error in a change, were: density 3% low and 4% (32 cases, and 1 with no value); Young's modulus 14% low and 20% (32 cases); index 7% high and 11% (18 cases); dielectric constant κ 4% high and 24% (8 cases, and 2 with no value); Tauc gap 22% low and 29% (27 cases). Over amorphous materials of all sorts, they were 1% high and 2% for 50 bond lengths, and 1% high and 13% for 53 coordination numbers. Between like materials the Tauc gap did no better than predicting no change. There were too few cases to judge dielectric constant κ. No formation energy or thermal conductivity was compared.", "properties": {"density": {"bar": "met", "least_change_taken_as_resolved": "10%"}, "Young's modulus": {"bar": "missed, with an error in a change of 20%, against a bar of 13% and 44% for predicting no change", "least_change_taken_as_resolved": "22%"}, "refractive index": {"bar": "missed, with an error in a change of 11%, against a bar of 3.5% and 22% for predicting no change", "least_change_taken_as_resolved": "13%"}, "mean bond length": {"bar": "missed, with an error in a change of 2.7% among films, against a bar of 2% and 22% for predicting no change", "least_change_taken_as_resolved": "4%"}, "mean coordination number": {"bar": "missed, with an error in a change of 13% (15% among films), against a bar of 10% and 69% for predicting no change", "least_change_taken_as_resolved": "17%"}}, "failed": {"Tauc gap, between like materials": "an error in a change of 29%, against a bar of 9% and 24% for predicting no change"}}, "atoms_in_the_cell": {"Ge": 32, "Si": 18, "Te": 50}, "density_g_per_cm3": 4.883, "youngs_modulus_gpa": 26.629, "mean_coordination": 2.98, "mean_bond_length_angstrom": 2.597, "formation_energy_ev_per_atom": 0.069, "refractive_index": 3.909, "tauc_gap_ev": 0.806, "bulk_modulus_gpa": 19.259, "shear_modulus_gpa": 10.487, "electronic_dielectric_constant": 12.244, "hse06_gap_between_levels_at_gamma_ev": 0.861, "failures": ["It gave no ions' response. The learned potential, which proposes the ions' moves, kept sliding into other minima."], "structure_from_the_learned_potential": {"cubic_cell_side_angstrom": 14.568, "positions_angstrom": {"Ge": [[14.474, 3.047, 8.453], [2.006, 14.337, 13.572], [5.855, 7.229, 13.14], [8.171, 10.951, 0.274], [0.589, 0.912, 10.188], [2.558, 9.263, 11.672], [12.917, 10.44, 13.125], [1.457, 11.491, 3.748], [3.844, 12.378, 11.412], [8.104, 13.066, 7.088], [13.663, 8.972, 5.857], [4.299, 2.393, 3.161], [1.327, 14.499, 7.787], [12.684, 13.051, 13.509], [8.43, 3.8, 12.094], [9.742, 3.38, 7.795], [3.418, 7.102, 12.812], [9.764, 8.304, 13.896], [11.926, 5.664, 4.619], [3.695, 5.752, 9.648], [11.743, 9.321, 0.523], [6.069, 2.6, 0.148], [4.46, 9.636, 5.29], [4.172, 12.959, 8.972], [5.128, 0.518, 6.403], [12.98, 0.99, 13.456], [4.724, 4.685, 6.243], [6.397, 9.06, 0.226], [7.834, 4.892, 4.026], [14.213, 6.369, 13.859], [3.897, 12.934, 1.12], [3.432, 13.016, 3.657]], "Si": [[5.045, 11.945, 5.069], [12.995, 12.724, 1.339], [9.978, 12.565, 9.557], [12.738, 6.231, 8.365], [10.786, 5.216, 1.009], [6.475, 8.654, 4.393], [3.423, 0.656, 4.642], [6.089, 5.848, 9.453], [7.021, 12.348, 3.803], [4.561, 8.681, 7.525], [12.704, 0.685, 9.966], [9.428, 11.67, 11.653], [2.527, 9.313, 3.927], [12.672, 5.486, 2.328], [5.757, 12.578, 7.208], [5.782, 6.627, 7.261], [12.549, 1.92, 1.101], [3.374, 8.421, 1.92]], "Te": [[7.05, 11.237, 12.331], [0.672, 11.539, 1.229], [10.055, 13.208, 13.541], [11.344, 11.132, 2.34], [10.163, 2.786, 0.995], [14.053, 5.079, 10.161], [3.903, 10.213, 0.19], [13.269, 8.727, 8.425], [13.956, 11.534, 5.359], [2.443, 6.445, 0.605], [11.329, 1.925, 11.672], [1.185, 7.535, 5.061], [8.657, 0.093, 9.089], [2.215, 11.943, 7.528], [11.414, 8.2, 4.731], [9.197, 6.695, 2.268], [2.672, 4.334, 7.761], [13.815, 5.079, 6.342], [1.117, 1.231, 5.406], [0.636, 2.089, 12.78], [3.517, 4.765, 3.938], [6.678, 13.063, 1.377], [6.973, 5.045, 14.114], [8.567, 14.114, 4.755], [10.144, 3.753, 4.997], [6.761, 3.519, 9.956], [5.705, 7.339, 2.297], [3.723, 1.002, 8.59], [2.501, 8.079, 9.063], [13.643, 7.761, 1.591], [6.911, 2.342, 2.648], [14.521, 8.456, 12.082], [9.72, 11.067, 7.558], [1.131, 12.923, 11.332], [6.16, 10.265, 8.537], [11.237, 6.061, 13.236], [7.873, 7.234, 6.006], [8.342, 10.2, 3.751], [10.831, 9.532, 11.58], [3.524, 2.199, 0.675], [10.279, 5.877, 8.677], [12.468, 12.755, 9.781], [6.533, 2.804, 6.198], [3.009, 4.71, 11.883], [14.309, 3.655, 1.818], [12.118, 1.778, 7.748], [12.775, 0.134, 2.873], [4.234, 0.31, 12.256], [7.514, 1.375, 12.97], [7.026, 7.708, 10.869]]}}, "structure_relaxed_by_dft": {"cubic_cell_side_angstrom": 14.631, "positions_angstrom": {"Ge": [[0.065, 2.798, 8.244], [1.922, 14.551, 13.619], [6.024, 7.282, 13.192], [8.389, 11.312, 0.308], [0.453, 1.072, 10.337], [2.659, 9.243, 11.759], [13.492, 10.607, 13.18], [1.489, 11.476, 3.746], [3.806, 12.746, 11.53], [8.068, 13.093, 7.184], [13.759, 8.946, 5.875], [4.202, 2.348, 3.145], [1.182, 14.446, 7.706], [12.619, 13.167, 13.618], [8.439, 3.702, 12.162], [9.796, 3.276, 7.778], [3.58, 7.1, 12.861], [9.964, 8.445, 13.98], [11.929, 5.712, 4.591], [3.753, 5.716, 9.728], [12.037, 9.47, 0.371], [5.913, 2.829, 0.112], [4.506, 9.609, 5.331], [4.131, 13.082, 9.007], [5.147, 0.481, 6.366], [12.836, 1.02, 13.581], [4.691, 4.731, 6.236], [6.681, 9.133, 0.196], [7.8, 4.867, 4.059], [14.455, 6.293, 13.98], [3.969, 12.969, 1.131], [3.489, 12.969, 3.67]], "Si": [[5.068, 11.931, 5.158], [12.922, 12.931, 1.394], [9.978, 12.624, 9.67], [12.926, 6.037, 8.297], [10.783, 5.34, 0.967], [6.542, 8.652, 4.433], [3.412, 0.583, 4.618], [6.153, 5.815, 9.463], [7.037, 12.385, 3.902], [4.632, 8.659, 7.583], [12.665, 0.725, 10.073], [9.482, 11.745, 11.786], [2.556, 9.275, 3.95], [12.666, 5.555, 2.297], [5.743, 12.484, 7.335], [5.825, 6.618, 7.275], [12.436, 1.985, 1.154], [3.498, 8.454, 1.93]], "Te": [[7.104, 11.231, 12.469], [0.649, 11.883, 1.264], [9.961, 13.446, 13.616], [11.401, 11.162, 2.289], [10.09, 2.926, 0.936], [14.289, 4.833, 10.034], [4.026, 10.267, 0.234], [13.404, 8.562, 8.435], [14.064, 11.516, 5.375], [2.577, 6.45, 0.595], [11.277, 2.045, 11.709], [1.183, 7.483, 5.045], [8.59, 0.041, 9.209], [2.244, 11.917, 7.581], [11.475, 8.268, 4.735], [9.258, 6.815, 2.312], [2.639, 4.423, 7.776], [13.847, 4.925, 6.183], [1.02, 0.933, 5.221], [0.444, 2.154, 12.859], [3.394, 4.703, 3.976], [6.737, 13.25, 1.515], [7.206, 5.159, 14.17], [8.562, 14.164, 4.862], [10.178, 3.762, 4.967], [6.8, 3.476, 9.967], [5.805, 7.346, 2.315], [3.574, 0.998, 8.451], [2.6, 8.063, 9.154], [13.775, 7.779, 1.595], [6.8, 2.404, 2.627], [0.138, 8.235, 12.063], [9.745, 11.124, 7.676], [1.1, 13.169, 11.248], [6.168, 10.268, 8.703], [11.307, 6.168, 13.258], [7.945, 7.246, 6.068], [8.376, 10.259, 3.843], [11.083, 9.759, 11.774], [3.356, 2.147, 0.71], [10.46, 5.731, 8.699], [12.467, 12.847, 9.93], [6.495, 2.867, 6.214], [3.134, 4.667, 11.998], [14.257, 3.672, 1.837], [12.131, 1.675, 7.759], [12.368, 0.216, 2.951], [3.994, 0.749, 12.107], [7.328, 1.377, 13.109], [7.222, 7.61, 10.879]]}}, "run_times": ["melt and quench on a learned NEP in LAMMPS, and an anneal on PET-MAD-S 1.6, 6 runs (100 atoms): 1,030 to 1,417 s each on 4 vCPUs (AMD EPYC).", "r²SCAN+rVV10 relaxation in VASP, 6 runs (100 atoms): 478 to 1,550 s each on 16 vCPUs (AMD EPYC, Intel Xeon).", "r²SCAN response to a field in VASP, 4 runs (100 atoms): 1,696 to 3,803 s each on 16 vCPUs (AMD EPYC).", "r²SCAN+rVV10 force constants in VASP, 3 runs (100 atoms): 576 to 745 s each on 16 vCPUs (AMD EPYC).", "r²SCAN+rVV10 elastic constants in VASP, 6 runs (100 atoms): 666 to 1,957 s each on 16 vCPUs (AMD EPYC, Intel Xeon).", "HSE06 levels in VASP, 4 runs (100 atoms): 152 to 185 s each on 16 vCPUs (AMD EPYC).", "r²SCAN optical spectrum in VASP, 4 runs (100 atoms): 386 to 479 s each on 16 vCPUs (AMD EPYC).", "r²SCAN+rVV10 force constants in VASP, with no result: 339 s on 16 vCPUs (AMD EPYC)."]}